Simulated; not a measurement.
{"formula": "LaCe3O4Br4", "space_group": "Amm2", "property": "relaxed structure and formation energy", "method": {"name": "r²SCAN+rVV10", "program": "dft", "known_error": "On compounds with a large volume per atom in our tests, it missed measured formation enthalpies by 0.06 eV per atom and volumes by 1.7% on average. Its competing phases and elements may have used any of our builds. Put on one zero, their energies agreed within 0.13 meV per atom in nine of ten, but about one magnetic run in fifty ended in another state."}, "notes": ["The hull is built from a list of measured and predicted phases of these elements, in the same method. Most of those were relaxed by a learned potential and then loosely by DFT, which in a few left the potential's cell as it was.", "A label such as Ce1 counts that element's sites, in the structure's order.", "Our list of phases has no other structure of this formula, so none was compared.", "r²SCAN leaves the 4f electron of trivalent Ce at the Fermi level, which can make an insulator a metal. A partly filled 4f shell has several states in r²SCAN, and a calculation can end in one that is up to 0.1 eV per atom above the lowest.", "Beside the open 4f shell of trivalent Ce, Eu or Yb, the gap in r²SCAN+rVV10 usually opens at the 4f levels, and was 4 to 8 times too narrow in our tests on five oxides.", "r²SCAN+rVV10 can choose the wrong magnetic order, or give one to a crystal that really has none.", "The moment on Ce is the spin alone, without the orbital moment, which opposes the spin and is usually larger."], "caution": "Some of these results are doubtful; see the notes after them.", "structure": {"cell": {"a": 4.099, "b": 8.223, "c": 14.813}, "sites": [["La", "2a", 0, 0, 0], ["Ce", "2a", 0, 0, 0.4961], ["Ce", "4e", 0.5, 0.2492, 0.8378], ["O", "2b", 0.5, 0, 0.4156], ["O", "2b", 0.5, 0, 0.9172], ["O", "4d", 0, 0.2489, 0.418], ["Br", "2a", 0, 0, 0.2365], ["Br", "2a", 0, 0, 0.7379], ["Br", "4e", 0.5, 0.2465, 0.5983]], "relaxed_in": "r²SCAN+rVV10", "before_relaxation": {"source": "a guess, made by putting other elements into another crystal's structure, and relaxing or resizing it with learned potentials", "space_group": "Amm2", "cell": {"a": 4.038, "b": 8.077, "c": 17.254}, "sites": [["La", "2a", 0, 0, 0], ["Ce", "2a", 0, 0, 0.4977], ["Ce", "4e", 0.5, 0.2497, 0.8575], ["O", "2b", 0.5, 0, 0.4274], ["O", "2b", 0.5, 0, 0.9278], ["O", "4d", 0, 0.2488, 0.4275], ["Br", "2a", 0, 0, 0.2629], ["Br", "2a", 0, 0, 0.7635], ["Br", "4e", 0.5, 0.2487, 0.5927]]}}, "values": {"formation_energy_eV_per_atom": -3.25, "energy_above_hull_meV_per_atom": 0, "cohesive_energy_eV_per_atom": 6.13, "band_gap_eV": 0.58, "gap_is_direct": true, "least_direct_gap_eV": 0.58, "density_g_per_cm3": 6.27, "volume_Å3_per_atom": 20.8, "magnetic_order": "ferromagnetic", "kind_of_order_is_decided_in_this_method": false, "net_moment_μB_per_formula_unit": 3.0, "dimensions_of_bonding": 3, "is_polar": true, "nearest_neighbours_Å": {"Ce–O": 2.35, "La–O": 2.39, "Ce–Br": 3.25}, "neighbours": {"La": "4 O (2 at 2.39 and 2 at 2.40 Å) and 5 Br (4 at 3.27 and 1 at 3.50 Å) [1 more Br at 3.88 Å]", "Ce1 and Ce2": "4 O at 2.35 to 2.37 Å and 5 Br at 3.25 to 3.58 Å [1 more Br at 3.85 to 3.86 Å]", "O1": "4 Ce (2 at 2.36 and 2 at 2.37 Å)", "O2": "2 Ce at 2.36 Å and 2 La at 2.39 Å", "O3": "3 Ce (1 at 2.35 and 2 at 2.37 Å) and 1 La at 2.40 Å", "Br1": "4 Ce at 3.27 Å and 1 La at 3.50 Å", "Br2": "5 Ce (4 at 3.25 and 1 at 3.58 Å)", "Br3": "3 Ce (2 at 3.26 and 1 at 3.55 Å) and 2 La at 3.27 Å"}, "shortest_distances_of_other_pairs_Å": {"Ce–Ce": 3.74, "La–Ce": 3.76}, "lowest_mixture_of_other_formulas": [{"formula": "CeOBr", "space_group": "P4/nmm", "share_of_atoms": 0.75, "formation_energy_eV_per_atom": -3.223, "structure_is_from": "the Materials Project"}, {"formula": "LaOBr", "space_group": "P4/nmm", "share_of_atoms": 0.25, "formation_energy_eV_per_atom": -3.334, "structure_is_from": "the Materials Project"}], "energy_above_that_mixture_meV_per_atom": 0}, "notes_on_the_results": {"notes": ["DFT reaches this structure both by itself and after a learned potential has taken the relaxation's first steps. No distortion of lower symmetry was looked for, except any that an order of spins or orbitals brings, so the crystal may be unstable against one.", "Through its 4 O and 5 Br, La shares faces with 2 La and 2 Ce, edges with 8 Ce, and corners with 4 Ce. Through its 4 O and 5 Br, Ce1 shares faces with 2 La and 2 Ce, edges with 8 Ce, and corners with 4 La. Through its 4 O and 5 Br, Ce2 shares faces with 4 Ce, edges with 4 La and 4 Ce, and corners with 4 Ce.", "The crystal's strongest bonds, judged by their lengths, formed layers before its relaxation, and now form a three-dimensional network. A bond that joins them, La–Br, has shortened from 4.54 to 3.50 Å.", "The formation energy is relative to double hcp La, fcc Ce, O₂ molecules and solid Br₂.", "The magnetic order is undecided, since the lowest states are too close to rank with confidence.", "The band gap is direct, at Γ. Both edges of the gap belong to the majority spin. The valence bands are as high at the zone-boundary point k = (0, 0, 1), to within 0.01 eV. Here k is in the reciprocal axes of the conventional cell."]}, "run_times": {"relaxation_and_ground_state": ["The learned potential PET-MAD, first guess at the structure, which DFT may not use (12 atoms): 12 s on 4 vCPUs (AMD EPYC).", "r²SCAN+rVV10 single point, 11 runs (12 atoms): from 2.3 min (54 k-points, spin-polarised, light settings) to 8.3 min (32 k-points, spin-polarised) on 4 vCPUs (Intel Xeon), summing to 58 min.", "r²SCAN+rVV10 single point, 16 runs (spin-polarised): from 65 s (24 atoms, 24 k-points, light settings) to 28 min (24 atoms, 80 k-points) on 16 vCPUs, summing to 97 min.", "r²SCAN+rVV10 relaxation, with its SCF unconverged, 2 runs (12 atoms, spin-polarised): 2.0 min (32 k-points) and 2.1 min (72 k-points) on 16 vCPUs.", "r²SCAN+rVV10 relaxation, 5 runs (spin-polarised): from 86 s (12 atoms, 32 k-points, 4 steps) to 21 min (24 atoms, 36 k-points, 4 steps) on 16 vCPUs, summing to 50 min.", "r²SCAN+rVV10 relaxation (24 atoms, 80 k-points, spin-polarised, 6 steps): 35 min on 32 vCPUs (Intel Xeon).", "r²SCAN+rVV10 single point, 2 runs (24 atoms, 24 k-points, spin-polarised, light settings): 14 to 36 s each on 16 vCPUs.", "r²SCAN+rVV10 single point with band energies, 2 runs (12 atoms, 168 k-points, spin-polarised): 2.8 min (bands at 8 k-points) and 3.2 min (bands at 104 k-points) on 16 vCPUs.", "Together these used 65 vCPU-hours."]}}